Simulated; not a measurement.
{"formula": "Nb5Se8", "space_group": "C2/m", "property": "band gap", "method": {"name": "HSE06, without phonons or spin–orbit coupling", "program": "dft", "known_error": "In our tests HSE06 left no gap in two magnets that are measured to have one of about 1 eV or more."}, "notes": ["The calculation keeps the crystal's symmetry, so it could miss a gap that needs orbitals or charges to order, or atoms to pair.", "Spin–orbit coupling, which is left out, can open a gap in a partly filled 4d or 5d shell.", "The remaining notes are on the crystal's structure and ground state.", "r²SCAN can give a metal moments that are too large, or that the real one lacks, and can choose the wrong order."], "caution": "The crystal's structure or ground state is in some doubt; see the notes after the results.", "values": {"band_gap_eV": 0.0}, "structure": {"cell": {"a": 12.61, "b": 7.256, "c": 8.661, "beta": 134.81}, "sites": [["Nb", "2a", 0, 0, 0], ["Nb", "4h", 0, 0.3024, 0.5], ["Nb", "4i", 0.282, 0, 0.056], ["Se", "4i", 0.0146, 0, 0.3204], ["Se", "4i", 0.4343, 0, 0.6668], ["Se", "8j", 0.208, 0.2549, 0.174]], "relaxed_in": "r²SCAN", "starting_structure": "a guess, made by putting other elements into another crystal's structure, and relaxing or resizing it with learned potentials"}, "ground_state": {"method": "r²SCAN", "program": "dft", "energy_above_hull_meV_per_atom": 65, "band_gap_eV": 0.0, "magnetic_order": "ferromagnetic"}, "notes_on_the_results": {"notes": ["Neither spin has a gap at the Fermi level in HSE06.", "The remaining notes are on the crystal's structure and ground state.", "The crystal lies 65 meV per atom above another structure of this formula, one built by analogy with a form of Nb₄VSe₈, in space group P6_3/mmc."]}, "run_times": {"this_property": ["HSE06 single point with band energies, 2 runs (13 atoms, 60 k-points, bands at 10 k-points, spin-polarised): 2.5 to 5.7 min each on 16 vCPUs (AMD EPYC).", "PBEsol+U single point, 5 runs (13 atoms, 2×2×2 k-mesh, spin-polarised): 8 s to 3.0 min each on 4 vCPUs (AMD EPYC), summing to 5.2 min.", "PBEsol+U search for the lowest filling of the orbitals (13 atoms, 2×2×2 k-mesh, spin-polarised, light settings): 2.5 min on 4 vCPUs (AMD EPYC).", "PBEsol+U single point, 2 runs (13 atoms, 2×2×2 k-mesh, spin-polarised): 5 to 9 s each on 4 vCPUs (AMD EPYC).", "Together these used 2.7 vCPU-hours."]}}